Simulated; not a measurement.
{"formula": "Ba3Ca3As4P2", "space_group": "P-62m", "property": "infrared spectrum", "method": {"name": "r²SCAN+rVV10, from the harmonic vibrations at Γ and the Born charges, with the response to a field in r²SCAN", "program": "dft", "known_error": "In our tests of r²SCAN on 200 measured infrared and Raman lines of 41 crystals, half of the frequencies were within 1.6% and nine in ten within 7%, soft ones worst, but no intensity was compared with a measurement."}, "notes": ["By symmetry, the optical modes are 4A1′ + 5E″, seen in Raman spectra alone; 3A2″, seen in infrared spectra alone; 6E′, seen in both Raman and infrared spectra; and A1″ + 3A2′, seen in neither.", "Only a few kinds of bond are examined in naming a mode's motion, so it may also stretch others.", "The lines are at their harmonic, transverse frequencies. Stability away from Γ wasn't calculated. Intensities are areas, averaged over directions and for a mole of the formula as it's written. A relative one has the largest as 100, and is null where symmetry forbids the line. Brackets give the direction of the field that is absorbed. Only the main shares of the kinetic energy are given."], "caution": "Some of these results are doubtful; see the notes after them.", "structure": {"cell": {"a": 8.148, "c": 6.315}, "sites": [["Ba", "3f", 0.3578, 0, 0], ["Ca", "3g", 0.6937, 0, 0.5], ["As", "4h", "1/3", "2/3", 0.3065], ["P", "2e", 0, 0, 0.1889]], "relaxed_in": "r²SCAN+rVV10", "starting_structure": "a calculated one from the Open Quantum Materials Database"}, "values": {"infrared_active_lines": 9, "strongest_line_cm-1": 210, "its_intensity_km_per_mol": 892, "total_intensity_km_per_mol": 3032, "highest_polar_longitudinal_frequency_cm-1": 243, "lines": [{"frequency_cm-1": 69, "symmetry": "E″", "relative_intensity": null, "raman_active": true, "kinetic_energy": "As 50%, Ba 49%"}, {"frequency_cm-1": 84, "symmetry": "E″", "relative_intensity": null, "raman_active": true, "kinetic_energy": "As 92%", "motion": "turns As₂ groups"}, {"frequency_cm-1": 90, "symmetry": "E′ (⊥ c)", "relative_intensity": 0, "raman_active": true, "kinetic_energy": "Ba 73%, As 20%"}, {"frequency_cm-1": 99, "symmetry": "A2′", "relative_intensity": null, "raman_active": false, "kinetic_energy": "Ba 90%"}, {"frequency_cm-1": 100, "symmetry": "A1′", "relative_intensity": null, "raman_active": true, "kinetic_energy": "Ba 88%"}, {"frequency_cm-1": 101, "symmetry": "A1″", "relative_intensity": null, "raman_active": false, "kinetic_energy": "As 100%", "motion": "shifts As₂ groups"}, {"frequency_cm-1": 110, "symmetry": "A2″ (∥ c)", "relative_intensity": 0, "raman_active": false, "kinetic_energy": "P 51%, As 43%"}, {"frequency_cm-1": 112, "symmetry": "E″", "relative_intensity": null, "raman_active": true, "kinetic_energy": "As 55%, Ba 44%"}, {"frequency_cm-1": 116, "symmetry": "E′ (⊥ c)", "relative_intensity": 6, "raman_active": true, "kinetic_energy": "Ba 50%, Ca 26%, As 23%"}, {"frequency_cm-1": 126, "symmetry": "E′ (⊥ c)", "relative_intensity": 5, "raman_active": true, "kinetic_energy": "As 67%, Ca 20%", "motion": "shifts As₂ groups"}, {"frequency_cm-1": 131, "symmetry": "A2″ (∥ c)", "relative_intensity": 96, "raman_active": false, "kinetic_energy": "P 41%, Ba 35%, As 22%"}, {"frequency_cm-1": 143, "symmetry": "E″", "relative_intensity": null, "raman_active": true, "kinetic_energy": "Ca 96%"}, {"frequency_cm-1": 157, "symmetry": "E′ (⊥ c)", "relative_intensity": 50, "raman_active": true, "kinetic_energy": "Ca 58%, As 37%"}, {"frequency_cm-1": 173, "symmetry": "A2″ (∥ c)", "relative_intensity": 24, "raman_active": false, "kinetic_energy": "Ca 84%"}, {"frequency_cm-1": 178, "symmetry": "A1′", "relative_intensity": null, "raman_active": true, "kinetic_energy": "Ca 89%"}, {"frequency_cm-1": 179, "symmetry": "E′ (⊥ c)", "relative_intensity": 58, "raman_active": true, "kinetic_energy": "Ca 78%, As 20%"}, {"frequency_cm-1": 179, "symmetry": "A2′", "relative_intensity": null, "raman_active": false, "kinetic_energy": "Ca 92%"}, {"frequency_cm-1": 205, "symmetry": "E″", "relative_intensity": null, "raman_active": true, "kinetic_energy": "P 97%", "motion": "turns P₂ groups"}, {"frequency_cm-1": 210, "symmetry": "E′ (⊥ c)", "relative_intensity": 100, "raman_active": true, "kinetic_energy": "P 85%", "motion": "shifts P₂ groups"}, {"frequency_cm-1": 265, "symmetry": "A2′", "relative_intensity": null, "raman_active": false, "kinetic_energy": "As 97%", "motion": "stretches As–As"}, {"frequency_cm-1": 267, "symmetry": "A1′", "relative_intensity": null, "raman_active": true, "kinetic_energy": "As 99%", "motion": "stretches As–As"}, {"frequency_cm-1": 300, "symmetry": "A1′", "relative_intensity": null, "raman_active": true, "kinetic_energy": "P 99%", "motion": "stretches P–P"}]}, "ground_state": {"method": "r²SCAN+rVV10", "program": "dft", "energy_above_hull_meV_per_atom": 65, "magnetic_order": "none"}, "notes_on_the_results": {"notes": ["The second strongest line, at 131 cm⁻¹, is 96% as strong as the strongest, so a small error could make them change places.", "The Born charges, as means over directions and each element's atoms, are 2.33 for Ba, 2.10 for Ca, −2.19 for As and −2.26 for P.", "The remaining notes are on the crystal's structure and ground state.", "At its size, the gap in r²SCAN+rVV10 is typically 20 to 40% too narrow, by our tests, and can be under half the real one."]}, "run_times": {"this_property": ["r²SCAN+rVV10 finite-difference Γ-point phonons with their ground state (12 atoms, 80 k-points): 33 s on 16 vCPUs (AMD EPYC).", "r²SCAN DFPT permittivity and Born charges with their ground state (12 atoms, 80 k-points, 288-point k-mesh for the density and further k-points of its own for the field's response): 52 s on 16 vCPUs (AMD EPYC).", "Together these used 23 vCPU-minutes."]}}